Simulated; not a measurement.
{"formula": "Fe2Co5Pt5", "space_group": "C2/m", "property": "magnetocrystalline anisotropy and orbital moments", "method": {"name": "r²SCAN with spin–orbit coupling, in the projected form, by second variation, summed by tetrahedra, without the spins' canting", "program": "dft", "known_error": "On 20 ferromagnetic metals in our tests, given their measured structures and orders, it had the measured easy direction for 16 and the anisotropy constant within a factor of two for 10, but another order can reverse its sign. r²SCAN has no unique form for spins that can tilt. On 60 random magnets with small cells, in the DFT code but with smearing, older PAW data and coarser k-meshes, the spin–orbit part in its multicollinear form, which we trust less, differed from the projected form's by a median of 21%, and had the other sign for 6."}, "notes": ["The anisotropy field is 2K/M, the magnetic hardness is √(K/μ₀M²), and the bound on the energy product is for a coercivity as large as that field.", "With so heavy an element, second variation can be a third off a self-consistent result.", "The anisotropy is for 0 K, and includes the dipolar energy. We haven't tested the orbital moments against measurements.", "An element's sites are numbered as they come in the structure.", "The remaining notes are on the crystal's structure and ground state.", "r²SCAN puts the magnetic metals Cr, Fe and Co too low in energy beside many of their compounds, so one that has been made can seem unstable, most of all where that element is among its competing phases.", "r²SCAN can give a metal moments that are too large, or that the real one lacks, and can choose the wrong order."], "structure": {"cell": {"a": 13.315, "b": 2.747, "c": 9.444, "beta": 113.82}, "sites": [["Fe", "4i", 0.0521, 0, 0.7552], ["Co", "2a", 0, 0, 0], ["Co", "4i", 0.1793, 0, 0.5205], ["Co", "4i", 0.2963, 0, 0.2545], ["Pt", "2d", 0, 0.5, 0.5], ["Pt", "4i", 0.3373, 0, -0.0036], ["Pt", "4i", 0.3791, 0, 0.737]], "relaxed_in": "r²SCAN", "starting_structure": "a calculated one from the Alexandria database"}, "values": {"anisotropy_constant_MJ_per_m3": 3.4, "anisotropy_energy_meV_per_magnetic_atom": 0.48, "easy_axis": "[0.26 0 1]", "hard_axis": "b", "direction_is_clear_of_the_k_point_error": true, "anisotropy_field_T": 6.3, "magnetic_hardness_parameter": 1.53, "bound_on_the_energy_product_kJ_per_m3": 361, "spin_magnetisation_T": 1.35, "orbital_moments_μB": {"spins along [0.26 0 1]": {"Fe": 0.069, "Co1": 0.053, "Co2": 0.078, "Co3": 0.073, "Pt1": 0.098, "Pt2": 0.07, "Pt3": 0.099}, "spins along [1 0 0.05]": {"Fe": 0.06, "Co1": 0.092, "Co2": 0.07, "Co3": 0.064, "Pt1": 0.1, "Pt2": 0.089, "Pt3": 0.097}}}, "ground_state": {"method": "r²SCAN", "program": "dft", "energy_above_hull_meV_per_atom": 80, "magnetic_order": "ferromagnetic"}, "notes_on_the_results": {"notes": ["Spin–orbit coupling is added to the collinear state by second variation. In r²SCAN the spin moments within atomic spheres are Fe 3.27, Co1 2.12, Co2 2.16, Co3 2.07, Pt1 0.38, Pt2 0.37, Pt3 0.42 μB. The magnetic atoms are taken to be those of Fe, Co1, Co2 and Co3.", "The easiest direction is [0.26 0 1]. Spins along [1 0 0.05] cost 0.48 meV per magnetic atom more, and along b, the hardest, 0.77. The barrier between the first two is K = 3.40 MJ/m³, to within about 0.09 from the k-points and how they are summed.", "In meV per magnetic atom, the energy along [1 0 0.05] less that along [0.26 0 1] is made of +0.52 from spin–orbit coupling in second variation with smearing, −0.03 from removing the smearing and −0.01 from the dipolar fields between the atoms (without a sample's shape). Half the change in each element's spin–orbit energy is Fe −0.02, Co +0.01, Pt +0.50. That splits what two elements cause together equally between them, and would add up to the first part if second order were exact.", "Orbital moments are means over a site's atoms, projected on orthogonalised (Löwdin) atomic orbitals, in second variation, and positive where parallel to the atom's spin.", "The dipolar part is summed over the spin density of the run without spin–orbit coupling. It leaves out each atom's field on itself, taking an atom to be all the points that lie nearest to it.", "In its projected form, r²SCAN sees the spin density only along the direction that is being tested, so a tilt of the spins away from that direction has no exchange field. Symmetry lets the spins cant when they lie along some of these directions. The projected form leaves out the energy of that canting, which can exceed the whole anisotropy, and reverse its sign.", "The finest k-mesh has 8,100 points. The directions' energies are summed on it by tetrahedra, which have no smearing but converge more slowly with the k-mesh. The density, the spin and orbital moments and the elements' shares have a Gaussian smearing of 0.1 eV. The PAW data and the cutoff, of 627 eV, are the defaults of the DFT code."]}, "run_times": {"this_property": ["r²SCAN single point (12 atoms, 300 k-points, spin-polarised): 69 s on 8 vCPUs (Intel Xeon).", "NumPy and SciPy, dipolar sum over the spin density: 6 s on 8 vCPUs (Intel Xeon).", "r²SCAN single point with force-theorem magnetic anisotropy, continued from the converged state, 2 runs (12 atoms, 300 k-points, spin-polarised): 9.9 min (2,400-point k-mesh for the non-self-consistent bands) and 25 min (8,100-point k-mesh for the non-self-consistent bands) on 8 vCPUs (Intel Xeon).", "Together these used 4.9 vCPU-hours."]}}